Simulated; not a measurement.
{"formula": "Fe3GaC", "space_group": "R-3m", "property": "electric field gradients and quadrupole couplings", "method": {"name": "r²SCAN", "program": "dft", "known_error": "In our tests on 74 crystals, none a known magnet or with a U, 83 quadrupole couplings lay typically 10% from the measured ones, but small ones can be far off, and in four salts with nearly degenerate d orbitals Fe's Mössbauer splittings were mostly 1.6 to 3 times too large."}, "notes": ["The gradients are for atoms at rest. Vzz is the tensor's principal value of largest size. A coupling is the size of eQVzz/h, for the isotope's tabulated quadrupole moment Q (Stone, IAEA, INDC(NDS)-0833, 2021).", "The gradients are those of the magnetic state, whose order, uneven filling of the orbitals or slight distortion can give a site a gradient or an asymmetry that the structure's symmetry forbids. Where it makes a site's atoms differ, the largest is given. An NQR line leaves out the hyperfine field of that order, which would split it.", "The remaining notes are on the crystal's structure and ground state.", "r²SCAN puts the magnetic metals Cr, Fe and Co too low in energy beside many of their compounds, so one that has been made can seem unstable, most of all where that element is among its competing phases.", "r²SCAN can give a metal moments that are too large, or that the real one lacks, and can choose the wrong order."], "caution": "Some of these results are doubtful; see the notes after them.", "values": {"sites": {"Fe": {"Vzz_1e21_V_per_m2": -9.62, "asymmetry": 0.18}, "Ga": {"Vzz_1e21_V_per_m2": 2.32, "asymmetry": 0.0, "Vzz_axis": "along c", "isotope": "69Ga", "quadrupole_coupling_size_MHz": 9.61, "highest_NQR_line_MHz": 4.8}, "C": {"Vzz_1e21_V_per_m2": -0.05, "asymmetry": 0.0}}}, "structure": {"cell": {"a": 5.304, "c": 6.943}, "sites": [["Fe", "9d", 0.5, 0, 0.5], ["Ga", "3b", 0, 0, 0.5], ["C", "3a", 0, 0, 0]], "relaxed_in": "r²SCAN", "starting_structure": "a calculated one, made by putting other elements into a structure from the Materials Project or the Crystallography Open Database and relaxing it with the learned potential PET-OMat"}, "ground_state": {"method": "r²SCAN", "program": "dft", "energy_above_hull_meV_per_atom": 134, "magnetic_order": "antiferromagnetic"}, "notes_on_the_results": {"notes": ["By Löwdin's projections, Ga's p orbital along the axis of Vzz holds 0.89 electrons, and the two across it 0.91 each on average. These counts move charge from anions to cations, so they compare only between sites with like neighbours, and to about 0.03 electron. In our tests an imbalance of under 0.2 electron followed the gradient poorly.", "At Fe and C, a coarser mesh of k-points may change the gradient by up to a quarter, or by 0.04 × 10²¹ V/m² where it is small.", "The remaining notes are on the crystal's structure and ground state.", "The crystal's relaxation began in space group Pm-3m with 5 atoms in the primitive cell, and didn't keep that symmetry."]}, "run_times": {"this_property": ["r²SCAN single point with electric field gradients, 2 runs (10 atoms, spin-polarised): 35 s (12×12×12 k-mesh) and 66 s (3,584 k-points) on 16 vCPUs (AMD EPYC).", "r²SCAN single point (10 atoms, 800 k-points, spin-polarised): 25 s on 16 vCPUs (AMD EPYC).", "Together these used 34 vCPU-minutes."]}}